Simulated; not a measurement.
{"formula": "AgCrF6", "space_group": "P-1", "property": "phonon spectrum", "method": {"name": "harmonic phonons by finite displacements in r²SCAN+U", "program": "The DFT code for the forces and phonopy 4.13 for the interpolation, with our own scripts for the force constants and sums", "known_error": "In our tests of r²SCAN on magnetic insulators, mostly with a U, the highest optical frequency at Γ, without any longitudinal shift, was typically 1% from the measured one and at worst 35% (17 crystals), and the entropy, which lacks the spins' part, up to 22% too low (4)."}, "notes": ["The force constants are from frozen waves at 8 distinct wavevectors, on a superlattice that is at least 9 Å across.", "The LO–TO splitting is from Born charges and ε∞ found by perturbation theory with PBEsol+U, on the crystal as relaxed in PBEsol+U, with a U of 5 eV on Ag and 2.8 eV on Cr, so the longitudinal modes and the highest frequency are less sure than the rest.", "The optical frequencies at Γ are without the shift of the longitudinal modes.", "The sums over the modes are given whether or not the crystal survives to each temperature, and leave out anharmonicity, thermal expansion and the spins' part.", "The forces are those of its calculated ferrimagnetic order at 0 K.", "An instability between the calculated wavevectors could be missed, as could a weak one to a uniform strain.", "The Debye temperature is that of a Debye spectrum with the same mean frequency, and can lie far from the usual one, which rests on the sound waves.", "The dispersion's lines are in the reciprocal axes of the conventional cell, and run from Γ up to the wave that doubles the primitive cell. A point with * is interpolated, which is least sure for the lowest branches, and can make a real mode imaginary. At ζ = 0 the longitudinal modes have their shift for that direction. On a superlattice under 10 Å across, a low mode with * can be off by half or more, as one was in our test of HfVGe. Here the interpolation may well make the lowest modes too soft.", "A negative frequency is an imaginary one.", "Wavevectors q are in the reciprocal axes of the conventional cell.", "The remaining notes are on the crystal's structure and ground state.", "r²SCAN+U can choose the wrong magnetic order, or give one to a crystal that really has none.", "With a U, an order of the d orbitals can distort a crystal far more than it really does."], "caution": "Some of these results are doubtful; see the notes after them.", "values": {"has_imaginary_modes": false, "highest_frequency_cm-1": 722, "optical_frequencies_at_gamma_cm-1": [111, 119, 128, 147, 164, 188, 198, 228, 266, 292, 311, 315, 325, 363, 411, 446, 489, 519, 543, 591, 641], "highest_longitudinal_frequency_at_gamma_cm-1": 722, "frequencies_at_zone_boundary_cm-1": {"q = (0, 1/2, 0)": [35, 44, 81, 96, 113, 115, 161, 171, 172, 191, 241, 269, 282, 312, 316, 328, 362, 419, 454, 513, 525, 551, 581, 687], "q = (0, 0, 1/2)": [54, 70, 84, 90, 110, 135, 138, 166, 188, 218, 220, 263, 301, 309, 326, 330, 361, 366, 494, 496, 512, 560, 593, 685], "q = (1/2, 0, 0)": [54, 69, 79, 88, 103, 123, 141, 177, 179, 224, 227, 237, 289, 295, 337, 338, 364, 376, 495, 504, 511, 546, 594, 694], "q = (1/2, 0, 1/2)": [56, 71, 83, 88, 119, 120, 147, 165, 170, 203, 240, 268, 269, 312, 318, 325, 378, 415, 481, 514, 527, 569, 582, 661], "q = (0, 1/2, 1/2)": [65, 83, 87, 93, 113, 125, 130, 166, 183, 215, 224, 249, 299, 303, 325, 336, 363, 368, 496, 506, 514, 548, 596, 670], "q = (1/2, 1/2, 0)": [67, 79, 91, 95, 98, 122, 146, 184, 185, 221, 226, 246, 290, 295, 328, 331, 363, 381, 495, 506, 526, 577, 595, 650], "q = (1/2, 1/2, 1/2)": [70, 79, 81, 104, 113, 116, 140, 157, 173, 194, 242, 264, 272, 308, 311, 332, 373, 422, 476, 491, 536, 555, 587, 663]}, "dispersion_cm-1": {"(ζ, 0, 0)": {"ζ = 0": [0, 0, 0, 111, 121, 128, 149, 180, 188, 198, 228, 266, 292, 311, 315, 325, 363, 413, 446, 489, 525, 566, 591, 670], "ζ = 1/8*": [18, 30, 36, 106, 116, 123, 157, 171, 187, 202, 230, 262, 292, 306, 318, 328, 360, 408, 452, 493, 524, 563, 593, 673], "ζ = 1/4*": [37, 54, 66, 93, 102, 124, 149, 175, 183, 210, 233, 252, 292, 299, 324, 336, 356, 397, 465, 502, 522, 556, 596, 680], "ζ = 3/8*": [52, 66, 79, 87, 101, 122, 143, 178, 179, 218, 231, 242, 290, 296, 330, 342, 357, 385, 482, 507, 516, 549, 595, 690], "ζ = 1/2": [54, 69, 79, 88, 103, 123, 141, 177, 179, 224, 227, 237, 289, 295, 337, 338, 364, 376, 495, 504, 511, 546, 594, 694]}, "(0, ζ, 0)": {"ζ = 0": [0, 0, 0, 111, 128, 131, 155, 165, 191, 198, 229, 271, 292, 312, 315, 325, 365, 414, 446, 489, 522, 543, 591, 724], "ζ = 1/8*": [-18, 12, 28, 105, 121, 136, 156, 165, 188, 197, 229, 269, 291, 307, 316, 325, 364, 414, 448, 493, 522, 544, 592, 719], "ζ = 1/4*": [-13, 26, 58, 93, 113, 130, 159, 166, 187, 190, 232, 267, 288, 307, 315, 326, 363, 416, 451, 500, 523, 547, 592, 707], "ζ = 3/8*": [28, 38, 79, 97, 105, 120, 160, 169, 179, 189, 237, 268, 284, 311, 315, 327, 362, 418, 453, 509, 524, 550, 586, 693], "ζ = 1/2": [35, 44, 81, 96, 113, 115, 161, 171, 172, 191, 241, 269, 282, 312, 316, 328, 362, 419, 454, 513, 525, 551, 581, 687]}, "(0, 0, ζ)": {"ζ = 0": [0, 0, 0, 111, 119, 128, 159, 170, 188, 198, 229, 272, 292, 313, 315, 325, 363, 413, 446, 489, 522, 573, 591, 662], "ζ = 1/8*": [17, 26, 36, 108, 118, 127, 160, 165, 186, 205, 229, 271, 291, 312, 316, 328, 359, 406, 452, 493, 521, 570, 592, 666], "ζ = 1/4*": [33, 49, 68, 98, 111, 129, 155, 161, 186, 213, 227, 268, 291, 312, 318, 337, 350, 393, 466, 500, 516, 566, 593, 674], "ζ = 3/8*": [46, 67, 81, 96, 103, 133, 145, 164, 188, 217, 222, 264, 297, 311, 321, 339, 349, 379, 481, 505, 511, 562, 593, 682], "ζ = 1/2": [54, 70, 84, 90, 110, 135, 138, 166, 188, 218, 220, 263, 301, 309, 326, 330, 361, 366, 494, 496, 512, 560, 593, 685]}}, "density_of_states": {"bin_width_cm-1": 40, "percent_of_modes": [1, 9, 11, 9, 9, 7, 5, 10, 8, 4, 2, 2, 7, 6, 6, 0, 3, 1]}, "mean_frequency_cm-1": 294, "mean_frequency_by_element_cm-1": {"Ag": 139, "Cr": 365, "F": 308}, "debye_temperature_of_the_mean_frequency_K": 563, "widest_gap_cm-1": 26, "branch_groups": [{"branches": 18, "range_cm-1": [0, 422], "kinetic_energy_percent": {"F": 74, "Ag": 16}}, {"branches": 5, "range_cm-1": [446, 615], "kinetic_energy_percent": {"F": 82, "Cr": 17}}, {"branches": 1, "range_cm-1": [641, 722], "kinetic_energy_percent": {"F": 56, "Cr": 44}}], "zero_point_energy_meV_per_atom": 54.6, "vibrational_free_energy_meV_per_atom": {"50 K": 54, "100 K": 51, "200 K": 38, "298 K": 17, "600 K": -87, "1000 K": -281}, "vibrational_entropy_J_per_K_mol_atoms": {"50 K": 2.7, "100 K": 7.7, "200 K": 17.1, "298 K": 24.7, "600 K": 40.3, "1000 K": 52.6}, "isochoric_heat_capacity_J_per_K_mol_atoms": {"50 K": 4.7, "100 K": 10.2, "200 K": 17.2, "298 K": 20.5, "600 K": 23.6, "1000 K": 24.4}, "isochoric_specific_heat_at_298_K_J_per_g_K": 0.599, "mean_on_site_force_constant_N_per_m": {"Ag": 185, "Cr": 547, "F": 138}, "rms_displacement_along_one_axis_at_298_K_Å": null, "rms_displacement_along_one_axis_at_0_K_Å": null, "rms_displacement_by_axis_at_298_K_Å": null}, "structure": {"cell": {"a": 4.902, "b": 5.03, "c": 5.399, "alpha": 113.91, "beta": 91.47, "gamma": 118.26}, "sites": [["Ag", "1a", 0, 0, 0], ["Cr", "1f", 0.5, 0, 0.5], ["F", "2i", 0.1423, 0.5944, 0.287], ["F", "2i", 0.2708, 0.1432, 0.7192], ["F", "2i", 0.4288, 0.1643, 0.2654]], "relaxed_in": "r²SCAN+U (U = 1 eV on Cr)", "starting_structure": "a guess, made by putting other elements into a structure that a learned potential had relaxed, and scaling its cell"}, "ground_state": {"method": "r²SCAN+U", "program": "dft", "energy_above_hull_meV_per_atom": 0, "magnetic_order": "ferrimagnetic"}, "notes_on_the_results": {"notes": ["No mode is imaginary at the wavevectors that were calculated. Between them the interpolation dips to 27i cm⁻¹ in a few modes, which is probably its own error.", "The zone's boundary is listed only where a wave doubles the cell. The softest mode there has 45% of its kinetic energy on Ag, 35% on F and 19% on Cr, and moves the atoms mostly along a.", "The displacements are unsettled and may be far off, and the sums at 50 to 200 K are less sure than the rest, since they rest on the longest waves, which the interpolation makes too soft.", "Its d or f orbitals are ordered, and how its modes split depends on which of their states the search found.", "The remaining notes are on the crystal's structure and ground state.", "The crystal's relaxation began in space group R-3 with 8 atoms in the primitive cell, and didn't keep that symmetry.", "The crystal has moments on Ag, which has no U, and in our tests on such compounds the gap in r²SCAN+U was typically a third of HSE06's."]}, "run_times": {"this_property": ["r²SCAN+U single point, 124 runs (spin-polarised): from 1.7 min (32 atoms, 160 k-points) to 14 min (64 atoms, 80 k-points) on 16 vCPUs, summing to 11 h.", "PBEsol+U single point, 4 runs (spin-polarised): from 12 s (8 atoms, 392 k-points) to 59 s (32 atoms, 128 k-points) on 16 vCPUs (Intel Xeon), summing to 2.1 min.", "PBEsol+U search for the lowest filling of the orbitals (32 atoms, 8 k-points, spin-polarised, light settings): 4.2 min on 4 vCPUs (Intel Xeon).", "PBEsol+U relaxation, 3 runs (32 atoms, spin-polarised): from 70 s (54 k-points, 10 steps) to 95 s (54 k-points, 8 steps) on 16 vCPUs (Intel Xeon), summing to 4.0 min.", "PBEsol+U single point with band energies, 2 runs (8 atoms, 392 k-points, spin-polarised): 13 s (bands at 60 k-points) and 17 s (bands at 588 k-points) on 16 vCPUs (Intel Xeon).", "PBEsol+U DFPT permittivity and Born charges with their ground state (8 atoms, 392 k-points, further k-points of its own for the field's response, spin-polarised): 1.8 min on 16 vCPUs (Intel Xeon).", "phonopy, phonon spectrum and thermal properties from given force constants (8 atoms): 3 s on 4 vCPUs (AMD EPYC).", "phonopy, phonon density of states from given force constants (8 atoms): 2 s on 4 vCPUs (AMD EPYC).", "phonopy, phonon dispersion from given force constants (8 atoms): 2 s on 4 vCPUs (AMD EPYC).", "Together these used 174 vCPU-hours."]}}